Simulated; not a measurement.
{"formula": "Mg2Cr3VS8", "space_group": "R-3m", "property": "lattice thermal conductivity", "of": {"temperature_K": 300}, "method": {"name": "the phonons' Boltzmann equation with three-phonon, four-phonon and isotope scattering but none by spins, and wave-like tunnelling between branches, on forces from r²SCAN", "program": "The DFT code, phono3py 4.13 and FourPhonon 1.3, with our own scripts for the force constants", "known_error": "In our test of r²SCAN near 300 K on 44 crystals that are bonded in three dimensions, it lay typically 13% above single crystals' measured values and 50% above polycrystals', and one in ten was off by a factor of 2. None of those was a metal or a magnet, or held hydrogen."}, "notes": ["The crystal is taken as perfectly ordered, and any mixing of its elements on one kind of site, as in a solid solution, would usually lower the conductivity, and greatly if their masses differ widely.", "The conductivity is a mean over directions, for the perfect lattice as it is at 0 K, whether or not that survives to this temperature.", "The force constants were fitted to the forces in 46 randomly displaced supercells, with Born charges found by perturbation theory with PBEsol+U, on the crystal as relaxed in that, with a U of 2.8 eV on Cr and 2.4 eV on V.", "The strongest bonds set the cubic forces' share, which says little of a loosely held atom.", "The carriers' medians are weighted by the heat that each mode carries, and that of the free path needn't be the product of the other two. These medians follow whichever modes still carry the heat, so more scattering can raise them.", "Branches are counted from the lowest at each wavevector.", "The phonons' mesh has 729 wavevectors, and a listed mode's share of the heat is that of all its equivalent wavevectors together. The modes nearest Γ also stand for the longer waves that the mesh misses, so their shares, and those of the lowest frequencies, depend on the mesh.", "Tunnelling between branches is in the conductivity, and is left out of the shares of the heat and of the medians.", "An element's sites are numbered in the order in which the structure lists them.", "The heat capacity and the diffusivity too are the vibrations' alone.", "Wavevectors q are in the reciprocal axes of the conventional cell.", "The remaining notes are on the crystal's structure and ground state.", "r²SCAN can choose the wrong magnetic order, or give one to a crystal that really has none."], "caution": "The crystal's structure or ground state is in some doubt; see the notes after the results.", "values": {"conductivity_W_per_m_K": 6.6, "conductivity_by_axis_W_per_m_K": {"a": 7.2, "b": 7.2, "c": 5.4}, "isotopically_pure_conductivity_W_per_m_K": 6.6, "conductivity_in_100_nm_grains_W_per_m_K": 3.5, "conductivity_by_axis_within_one_100_nm_grain_W_per_m_K": {"a": 3.8, "b": 3.8, "c": 3.1}, "frequency_below_which_heat_is_carried_in_100_nm_grains_cm-1": {"50%": 77, "90%": 229}, "percent_of_heat_by_the_lowest_three_branches_in_100_nm_grains": 67, "lattice_thermal_diffusivity_mm2_per_s": 3.4, "isochoric_heat_capacity_MJ_per_m3_K": 1.92, "heat_carriers": {"median_free_path_nm": 67, "median_speed_km_per_s": 3.6, "median_lifetime_ps": 17, "percent_of_heat_capacity_that_carries_half_the_heat": 0.37}, "frequency_below_which_heat_is_carried_cm-1": {"50%": 53, "90%": 165}, "percent_of_heat_by_frequency_cm-1": {"0 to 25": 9, "25 to 50": 40, "50 to 75": 20, "75 to 100": 12, "100 to 125": 4, "125 to 150": 4, "150 to 175": 2, "175 to 200": 2, "200 to 225": 2, "225 to 250": 1, "over 250": 4}, "percent_of_heat_by_branch": {"1": 11, "2": 34, "3": 37, "4": 1, "5": 2, "6": 3, "7 to 42": 13}, "modes_that_carry_the_most_heat": [{"branch": 3, "at": "q = (1/9, 0, 0)", "equivalent_wavevectors": 6, "frequency_cm-1": 39, "speed_km_per_s": 6.6, "lifetime_ps": 100, "percent_of_heat": 15.4}, {"branch": 2, "at": "q = (1/9, 0, 0)", "equivalent_wavevectors": 6, "frequency_cm-1": 21, "speed_km_per_s": 3.6, "lifetime_ps": 170, "percent_of_heat": 7.7}, {"branch": 3, "at": "q = (0, 0, 1/3)", "equivalent_wavevectors": 2, "frequency_cm-1": 43, "speed_km_per_s": 6.7, "lifetime_ps": 68, "percent_of_heat": 4.3}, {"branch": 2, "at": "q = (0, 1/9, 1/3)", "equivalent_wavevectors": 6, "frequency_cm-1": 31, "speed_km_per_s": 4.0, "lifetime_ps": 73, "percent_of_heat": 3.7}, {"branch": 2, "at": "q = (1/9, 0, 1/3)", "equivalent_wavevectors": 6, "frequency_cm-1": 33, "speed_km_per_s": 3.8, "lifetime_ps": 78, "percent_of_heat": 3.6}, {"branch": 3, "at": "q = (1/9, 1/9, 0)", "equivalent_wavevectors": 6, "frequency_cm-1": 66, "speed_km_per_s": 6.1, "lifetime_ps": 31, "percent_of_heat": 3.1}, {"branch": 3, "at": "q = (2/9, 0, 0)", "equivalent_wavevectors": 6, "frequency_cm-1": 77, "speed_km_per_s": 6.1, "lifetime_ps": 24, "percent_of_heat": 2.3}, {"branch": 3, "at": "q = (0, 1/9, 1/3)", "equivalent_wavevectors": 6, "frequency_cm-1": 50, "speed_km_per_s": 5.8, "lifetime_ps": 15, "percent_of_heat": 1.6}], "heat_capacity_weighted_anharmonic_linewidth_percent_of_frequency": 1.2, "cubic_forces_at_classical_thermal_displacements_percent_of_harmonic": 17, "four_phonon_percent_of_heat_carrying_phonons_scattering": 5, "tunnelling_percent_of_conductivity": 4}, "structure": {"cell": {"a": 7.219, "c": 17.659}, "sites": [["Mg", "6c", 0, 0, 0.3754], ["Cr", "9d", 0.5, 0, 0.5], ["V", "3a", 0, 0, 0], ["S", "6c", 0, 0, 0.2375], ["S", "18h", 0.1509, 0.8491, 0.0883]], "relaxed_in": "r²SCAN", "starting_structure": "a calculated one from the Materials Project"}, "ground_state": {"method": "r²SCAN", "program": "dft", "energy_above_hull_meV_per_atom": 19, "magnetic_order": "ferromagnetic", "kind_of_order_is_decided_in_this_method": false}, "notes_on_the_results": {"notes": ["The forces are those of the ferromagnetic state that was calculated, at 0 K. Its spins then have less symmetry than the crystal, so the fit averages the force constants over their domains, and misses the harmonic forces by 4.1%. Heat that the spins carry is left out, and so is their scattering of phonons. That scattering would lower the lattice's part, above all where the spins are disordered. In our test at 300 K, MnF₂, MnO and MnTe, and NiO and Fe₂O₃ with a U, came out at 0.7 to 1.4 times their measured conductivities, but Cr₂O₃ at 3.4 times.", "The conductivity would be 5% higher without four-phonon scattering, and unchanged in the relaxation-time approximation.", "Our own correction for the longest sound waves, which phono3py's mesh samples poorly, gives 16% of the conductivity.", "The grains' walls are taken to scatter every phonon. The conductivity in grains includes 0.29 W/(m K) of tunnelling, which was calculated again with the walls' scattering added to the modes' widths. The values by axis within one grain include tunnelling.", "Tunnelling isn't calculated again for the mean values without four-phonon scattering and with one isotope of each element, but is held at 0.29 W/(m K).", "By the fitted force constants, the lowest optical mode at Γ is 127 cm⁻¹, moving the atoms mostly perpendicular to c, with 51% of its kinetic energy on Cr and 49% on S (49% on S2); and the lowest mode of the waves that double the cell, at q = (0, 0, 3/2), is 46 cm⁻¹, moving the atoms mostly perpendicular to c, with 56% of its kinetic energy on S (39% on S2 and 17% on S1) and 42% on Cr. A mode can be low because its atoms are heavy, so these shares needn't show which atom is held most loosely.", "A separate calculation of its harmonic spectrum, by frozen waves, found no imaginary mode at its own wavevectors.", "The remaining notes are on the crystal's structure and ground state.", "The magnetic order is undecided, since an order that lay near or below parallel spins in rougher runs has no final run on this structure.", "A distortion to a lower symmetry strains the crystal by up to 0.6% and shifts atoms by up to 0.02 Å, which is averaged out in the structure that is given.", "Without a U, the gap in r²SCAN of a compound with moments on an open d shell can be several times too narrow."]}, "run_times": {"this_property": ["Drawing of randomly displaced supercells: 2 s on 4 vCPUs (AMD EPYC).", "r²SCAN single point, 50 runs (spin-polarised): from 94 s (84 atoms, 2×2×2 k-mesh) to 22 min (140 atoms, 18 k-points) on 16 vCPUs, summing to 6.0 h.", "PBEsol+U single point, 2 runs (28 atoms, 24 k-points, spin-polarised): 41 to 52 s each on 4 vCPUs (AMD EPYC).", "PBEsol+U single point, 2 runs (spin-polarised): 10 s (14 atoms, 144 k-points) and 38 s (28 atoms, 120 k-points) on 16 vCPUs.", "PBEsol+U search for the lowest filling of the orbitals (28 atoms, 4 k-points, spin-polarised, light settings): 3.3 min on 4 vCPUs (AMD EPYC).", "PBEsol+U relaxation, 2 runs (28 atoms, spin-polarised): 24 s (81 k-points, 2 steps) and 35 s (32 k-points, 6 steps) on 16 vCPUs (AMD EPYC).", "PBEsol+U single point with band energies, 2 runs (14 atoms, 144 k-points, spin-polarised): 14 s (bands at 5 k-points) and 25 s (bands at 141 k-points) on 16 vCPUs (AMD EPYC).", "PBEsol+U DFPT permittivity and Born charges with their ground state (14 atoms, 96 k-points, further k-points of its own for the field's response, spin-polarised): 2.4 min on 16 vCPUs (AMD EPYC).", "phono3py and FourPhonon, phonon Boltzmann transport with three-phonon scattering and randomly sampled four-phonon processes, after a fit of force constants to given forces (14 atoms, 729 three-phonon q-points): 5.3 min on 16 vCPUs (AMD EPYC).", "Together these used 98 vCPU-hours."]}}